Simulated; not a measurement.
{"formula": "La5Zr2S12", "space_group": "C2/m", "property": "plasma frequency and Fermi velocity", "method": {"name": "r²SCAN+rVV10", "program": "The DFT code and BoltzTraP2 26.3.1", "known_error": "In our tests on 28 metals, its plasma frequencies missed the measured ones by 13% in the median and were mostly too high, most of all in the magnets Fe and FeSn, at 1.7 and 2.6 times the measured."}, "notes": ["BoltzTraP2 interpolated the bands from 922 irreducible k-points. The sums over the Fermi surface are at 300 K, without spin–orbit coupling. The plasma frequency is Drude's, unscreened. All electrons are taken to have one mean free path λ, which isn't calculated. Correlations that make electrons heavier are left out."], "structure": {"cell": {"a": 15.874, "b": 7.285, "c": 9.084, "beta": 107.28}, "sites": [["La", "2a", 0, 0, 0], ["La", "4i", 0.2989, 0, 0.144], ["La", "4i", 0.3125, 0, 0.6658], ["Zr", "4h", 0, 0.2509, 0.5], ["S", "4i", 0.0027, 0, 0.3117], ["S", "4i", 0.4967, 0, 0.2961], ["S", "8j", 0.1496, 0.2508, 0.069], ["S", "8j", 0.167, 0.2573, 0.5854]], "relaxed_in": "r²SCAN+rVV10", "starting_structure": "a calculated one from the Alexandria database"}, "values": {"plasma_frequency_eV": 1.12, "rms_fermi_velocity_1e5_m_per_s": 1.28, "resistivity_times_mean_free_path_1e-16_ohm_m2": 59.7, "lowest_plasma_frequency_eV": 0.56, "highest_plasma_frequency_eV": 1.63, "resistivity_times_mean_free_path_along_best_axis_1e-16_ohm_m2": 33.4, "resistivity_times_mean_free_path_along_worst_axis_1e-16_ohm_m2": 165}, "ground_state": {"method": "r²SCAN+rVV10", "program": "dft", "energy_above_hull_meV_per_atom": 128, "magnetic_order": "none"}, "notes_on_the_results": {"notes": ["The plasma frequency is 1.63 eV along b, 0.89 at 16° from [101] and 0.56 at 16° from [10−1], with a root mean square of 1.12. On their own k-mesh, these sums have 0.77 states per eV and atom at the Fermi level.", "The resistivity times λ is 33.4 × 10⁻¹⁶ Ω m² along b, 70.1 at 19° from [101] and 165 at 12° from [10−1], with a harmonic mean of 59.7."]}, "run_times": {"this_property": ["r²SCAN+rVV10 single point with band energies, 7 runs (19 atoms, 96 k-points): from 16 s (bands at 53 k-points) to 93 s (bands at 922 k-points) on 16 vCPUs, summing to 6.9 min.", "BoltzTraP2, band interpolation and Boltzmann transport, 4 runs (19 atoms, 7 bands): from 2 s (53 irreducible k-points) to 5 s (922 irreducible k-points) on 4 vCPUs (AMD EPYC), summing to 13 s.", "Together these used 1.9 vCPU-hours."]}}